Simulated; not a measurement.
{"formula": "HfAu3", "space_group": "Pmmn", "property": "relaxed structure and ground state", "method": {"name": "optB88-vdW", "program": "VASP 6.6.1", "in_general": "The crystal is relaxed with density functional theory in VASP, a plane-wave PAW code, using optB88-vdW, a nonlocal van der Waals functional, with spin. DFT starts from a learned potential's guess (PET-MAD or PET-OMat) where that lies near the starting structure, and from the starting structure too where the guess goes far. A few collinear magnetic orders are tried wherever a moment survives, and the relaxation keeps the starting symmetry unless such an order lowers it. All this is at 0 K, for perfectly ordered crystals, without zero-point energy, spin–orbit coupling or a Hubbard U. VASP gives the energies, forces and stresses, and our own optimiser moves the atoms and the cell, with the stress corrected for the finite cutoff."}, "structure": {"origin_choice": 2, "cell": {"a": 4.847, "b": 6.119, "c": 4.942}, "sites": [["Hf", "2a", 0.25, 0.25, 0.1622], ["Au", "2b", 0.25, 0.75, 0.1552], ["Au", "4e", 0.25, 0.5007, 0.6652]], "relaxed_in": "optB88-vdW", "starting_structure": "a calculated one from the Materials Project", "before_relaxation": {"space_group": "Pmmn", "origin_choice": 2, "cell": {"a": 4.835, "b": 6.029, "c": 4.912}, "sites": [["Hf", "2a", 0.25, 0.25, 0.1597], ["Au", "2b", 0.25, 0.75, 0.1541], ["Au", "4e", 0.25, 0.5019, 0.6632]]}}, "values": {"volume_Å3_per_atom": 18.32, "density_g_per_cm3": 17.44, "formation_energy_eV_per_atom": -0.504, "band_gap_eV": 0.0, "magnetic_order": "none"}, "notes_on_the_results": {"notes": ["Relaxed HfAu₃: space group Pmmn, 8 atoms in the primitive cell, 18.32 Å³ per atom, 17.44 g/cm³", "Neighbours: Hf has 12 Au at 2.89 to 3.06 Å [anticuboctahedron]. Au1 has 8 Au (2 at 2.86, 2 at 2.95 and 4 at 3.00 Å) and 4 Hf (2 at 2.89 and 2 at 3.06 Å) [anticuboctahedron]. Au2 has 8 Au at 2.86 to 3.07 Å and 4 Hf (1 at 2.90, 1 at 2.92 and 2 at 2.99 Å) [anticuboctahedron].", "Formation energy: −0.504 eV per atom, from hcp Hf (space group P6_3/mmc) and fcc Au (space group Fm-3m).", "Magnetism: no moments. No lower state came from starting with parallel spins.", "Band gap (optB88-vdW): none, so it is a metal. The density of states at the Fermi level, averaged over about 0.1 eV, is 0.45 per eV per atom."]}, "run_times": {"this_calculation": ["VASP, optB88-vdW single point, 4 runs (8 atoms): from 65 s (160 k-points, light settings) to 5.3 min (36 k-points, spin-polarised, light settings) on 16 vCPUs, summing to 12 min.", "The learned potential PET-OMat, finite-difference Hessian to precondition DFT's relaxation, 2 runs (8 atoms): 12 to 13 s each on 4 vCPUs (AMD EPYC).", "VASP, optB88-vdW relaxation, 2 runs (8 atoms): 4.3 min (150 k-points, 3 steps) and 13 min (336 k-points, 5 steps) on 16 vCPUs.", "VASP, optB88-vdW single point with band energies (8 atoms, 300 k-points, bands at 170 k-points): 3.3 min on 16 vCPUs (Intel Xeon).", "Together these used 8.7 vCPU-hours."]}}